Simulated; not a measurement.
{"fragment": "AlH(iPr-amd)", "formula": "AlC8H18N2", "abbreviations": {"iPr-amd": "N,N'-diisopropylacetamidinate, C8H17N2"}, "face": "Ni₂Al₃(10-11)", "about": "Part of a network of reactions for the thermal atomic layer deposition of Ni2Al3 on itself. The slab was cut from the crystal at rev-vdW-DF2's lattice (a = 4.023, c = 4.895 Å), and is 8.5 Å thick, with its lowest 56% of atoms held and Al outermost. In rev-vdW-DF2 it had the lowest surface energy of 27 endings of 9 low-index faces that aren't polar, each in its smallest cell, at chemical potentials midway between those of the film's equilibria with its two neighbouring solids. In rev-vdW-DF2's tests of this slab with Cl, CO and an adatom, a finer k-mesh than the energies' moved an energy of adsorption by up to 0.01 eV (0.9%), a wider cell (where the site was the same) by 0.01 eV (0.9%), and more held layers by 0.04 eV (2.9%), where the percentages are of those energies' mean size.", "method": "Plane-wave PAW DFT. rev-vdW-DF2 made the structures and vibrations, from starts that learned potentials proposed, and r²SCAN+rVV10, optB88-vdW and RPBE are single points on those structures. optB88-vdW is close kin to rev-vdW-DF2, so their agreement shows little, and RPBE has no dispersion, so it binds large fragments too weakly. A star marks what is adsorbed. Each fragment is alone in its cell on a clean face, where a film that grows is crowded and rough. Energies are electronic, with no zero-point energy unless they say so. The slab is Al96Ni48, with its lowest 80 atoms held, in a cell of 1.93 nm² by 27.5 Å, with a dipole correction. Its k-mesh is 2×2 shifted for structures and 3×3 for energies, which are extrapolated from a Gaussian smearing of 0.2 eV. Each energy had a search for lower electronic states. rev-vdW-DF2's also tested for a magnet, and the other methods have spin only where it found one. Free molecules and solids were relaxed in rev-vdW-DF2 too, in cells and meshes of their own, and each method has one cutoff for them and the slab. Atoms count as bonded within 1.22 times the sum of their covalent radii plus 0.1 Å, and hollows of different stacking aren't told apart. Wavenumbers are with the slab held still, so by the reduced mass the stretch of a bond to one of its atoms is too low, by up to about half where that atom is much the lighter.", "search": "The learned potential PET-MAD relaxed 112 starts, which were made by docking it at random sites. It then tried 96 changes to the lowest. Another learned potential relaxed 144 more starts. DFT relaxed 4 of the proposed structures.", "known_errors": ["Against 9 binding energies of H, O and small molecules on Ru, Rh and Ir, derived from measurements, the mean absolute error was 0.33 eV (29% of the mean size) in rev-vdW-DF2, 0.49 (43%) in r²SCAN+rVV10, 0.33 (29%) in optB88-vdW and 0.29 (25%) in RPBE. In rev-vdW-DF2, all of them were too strong. RPBE's error is mostly that of NH₃ and two alkanes, which it binds too weakly or not at all. In rev-vdW-DF2, 7 differences between them of over 0.2 eV (0.61 on average) were 25% off, and 100% had the right sign. So rev-vdW-DF2 missed our pass mark (0.2 eV and 25%, with differences under 50% off and 85% right in sign). Trends between faces are barely tested. No measured case had a halogen, a precursor or a large ligand, or was on Mo or a compound.", "In all 26 whole reactions that were checked against tabulated enthalpies (of metal halides, carbonyls and RuO₄), all four methods put the way from the gaseous precursor to the film too far uphill, by a mean 1.6 to 1.9 eV a molecule (47% to 57% of the mean size). Their spread doesn't show this error, and how it's shared among the steps is unknown.", "A random 75 early fragments were searched again, about three times as hard and from another seed. In rev-vdW-DF2 that found a state over 0.1 eV lower (3% of a mean formation energy) in 6 of them, by at most 0.8 eV. The larger ones among them had had about 50 to 65 starts on PET-MAD, where later ones have 112."], "first_starts_that_became_something_else_on_PET-MAD": {"Al(iPr-amd)* + H*": 18}, "formation_energy_eV": {"reaction": "Al(solid) + 8 CH4(g) + 2 NH3(g) → AlH(iPr-amd)* + 10 H2(g)", "rev-vdW-DF2": 4.01, "r²SCAN+rVV10": 4.86, "optB88-vdW": 3.63, "RPBE": 7.59, "range": "3.96 eV, 79% of their mean size (1.23 eV without RPBE)", "signs": "agree"}, "in_rev-vdW-DF2": {"bonded": "Al to 3 Al; C to 1 Al; N to 1 Al (×2)", "bonds_to_the_slab_Å": {"Al1–Al(s)": [2.54, 3.06, 3.06], "C6–Al(s)": [2.08], "N7–Al(s)": [2.01], "N18–Al(s)": [2.01]}, "own_bonds_Å": {"Al1–C6": 2.5, "C2–C6": 1.52, "Al1–N7": 1.97, "C6–N7": 1.57, "N7–C8": 1.5, "C8–C10": 1.53, "C8–C14": 1.53, "Al1–N18": 1.97, "C6–N18": 1.57, "N18–C19": 1.5, "C19–C21": 1.53, "C19–C25": 1.53, "Al1–H29": 1.6}, "bader_charge_e": "not given, as its basins were doubtful", "work_function_eV": {"clean": 3.88, "with_it": 3.53}, "largest_move_of_a_slab_atom_Å": 0.4, "poses_and_their_eV_above_it_on_the_structures_mesh": [["Al to 3 Al; C to 1 Al; N to 1 Al (×2)", 0.0], ["Al to 3 Al; C to 1 Al; N to 1 Al (×2)", 0.09], ["Al to 4 Al; H to 1 Al", 0.6], ["Al to 4 Al; N to 1 Al; H to 1 Al", 0.75]], "structure_Å": "Al1 0.00 0.00 2.30; C2 -2.94 1.98 3.15; H3 -3.98 1.63 3.03; H4 -2.99 3.08 3.03; H5 -2.62 1.77 4.18; C6 -2.07 1.39 2.05; N7 -1.96 -0.17 2.13; C8 -2.61 -0.88 3.28; H9 -2.44 -0.28 4.18; C10 -4.11 -1.11 3.11; H11 -4.55 -1.49 4.05; H12 -4.29 -1.88 2.34; H13 -4.66 -0.21 2.82; C14 -1.94 -2.24 3.51; H15 -0.86 -2.16 3.69; H16 -2.39 -2.73 4.39; H17 -2.10 -2.91 2.64; N18 -0.58 1.88 2.13; C19 -0.16 2.75 3.28; H20 -0.66 2.37 4.18; C21 1.35 2.64 3.51; H22 1.91 3.03 2.65; H23 1.67 1.60 3.70; H24 1.63 3.24 4.39; C25 -0.51 4.23 3.11; H26 -0.32 4.78 4.05; H27 -1.55 4.40 2.82; H28 0.14 4.68 2.34; H29 0.54 -0.37 3.76; Al(s) 0.68 -0.45 -0.11; Al(s) -2.09 -0.89 0.25; Al(s) 0.03 2.28 0.25; Al(s) -2.77 1.87 0.16"}, "run_times": ["a search for a fragment's poses with the learned potential PET-MAD (173 atoms): 1,651 s on 16 vCPUs (AMD EPYC).", "relaxations with a learned potential, and not DFT (173 atoms): 62 s on one shared H100.", "rev-vdW-DF2 relaxation of a slab, 5 runs (144 to 173 atoms): 128 to 777 s each on 16 vCPUs (AMD EPYC, Intel Xeon).", "rev-vdW-DF2 single point on a slab, with a search for lower electronic states, 2 runs (144 atoms): 99 to 707 s each on 16 vCPUs (AMD EPYC, Intel Xeon).", "r²SCAN+rVV10 single point on a slab, with a search for lower electronic states, 2 runs (144 to 173 atoms): 280 to 380 s each on 16 vCPUs (AMD EPYC, Intel Xeon).", "optB88-vdW single point on a slab, with a search for lower electronic states, 2 runs (144 to 173 atoms): 102 to 500 s each on 16 vCPUs (AMD EPYC, Intel Xeon).", "RPBE single point on a slab, with a search for lower electronic states, 2 runs (144 to 173 atoms): 76 to 109 s each on 16 vCPUs (AMD EPYC, Intel Xeon).", "a run of the DFT code that needed more memory (173 atoms): 552 s on 16 vCPUs (Intel Xeon).", "rev-vdW-DF2 single point on a slab, with a search for lower electronic states (173 atoms): 566 s on 32 vCPUs (Intel Xeon).", "rev-vdW-DF2 force constants of an adsorbate by finite differences in the DFT code, 5 runs (173 atoms): 1,361 to 4,240 s each on 16 vCPUs (AMD EPYC, Intel Xeon)."]}